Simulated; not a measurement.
{"title": "Co-reactant's ligand exchange, on hydroxylated α-Al₂O₃(0001), with 15.3 bridging OH per nm²: first Al(OiPr)₃ monomer binds at O–H and loses OiPr as iPrOH; and in this step H₂O replaces the grafted group's OiPr with OH, releasing iPrOH", "sort": "co-reactant's ligand exchange", "process": "Steps of this sort occur in a co-reactant's half-cycle of atomic layer deposition. These molecules and this surface are one of many combinations that were calculated for comparison, and need not be a working process.", "equation": "O–Al(OiPr)₂* + H₂O → O–Al(OH)(OiPr)* + iPrOH", "notation": "A star marks what is bound to the surface. The atoms before a grafted atom count the surface's hydrogens that its ligands have taken, and it may be bonded to more. OiPr is isopropoxo.", "surface": "hydroxylated α-Al₂O₃(0001), with 15.3 bridging OH per nm², carrying the product of O–H* + Al(OiPr)₃ → O–Al(OiPr)₂* + iPrOH. Its Al atom is bonded to one O and two OH of the face's own", "molecules": ["Al(OiPr)₃, triisopropoxoaluminium", "H₂O, water", "iPrOH, isopropanol"], "series": [{"series": "on several surfaces: first Al(OiPr)₃ monomer binds at X–H and loses OiPr as iPrOH; and in this step H₂O replaces the grafted group's OiPr with OH, releasing iPrOH", "what_changes": "the surface", "here": "hydroxylated α-Al₂O₃(0001), with 15.3 bridging OH per nm²"}, {"series": "on hydroxylated α-Al₂O₃(0001), with 15.3 bridging OH per nm²: first AlL₃ binds at O–H and loses L as HL; and in this step H₂O replaces the grafted group's L with OH, releasing HL", "what_changes": "the ligand L", "here": "OiPr"}], "method": {"slab": "The slab was cut from the bulk crystal, with 4 Al–O₃–Al layers, of which the lowest is held. Each outer Al was replaced by three H. Its back is bare and relaxed. The cell has r²SCAN+rVV10's own lattice constants. For this record DFT relaxed all but the 35 held atoms of the slab's 176 (Al₅₀C₆H₃₄O₈₆), in a periodic cell of 12.58 by 12.58 Å at 120° (1.37 nm²) that is 25 Å high.", "dft": "Plane-wave PAW DFT in our DFT code, with a cutoff of 540 eV (around which the plane waves fade out), the Γ point alone, Gaussian smearing of 0.01 eV and a dipole correction. Each gas is one molecule in a box, at the same cutoff. Structures were converged on r²SCAN+rVV10's own forces, to 0.03 eV/Å unless a doubt says otherwise, by our optimiser, in which a learned potential only chooses the next point. Each energy is then a single point with a search for lower electronic states, magnetic ones included. The values in HSE06-D3(BJ), rev-vdW-DF2, RPBE and ωB97M-V are such single points on r²SCAN+rVV10's structures, and not those methods' own minima or saddles. RPBE has no dispersion term, so can put a state that dispersion binds, as it does a large adsorbed molecule, far too high.", "search": "Paths were searched with the potential PET-MAD (PET-MAD-S 1.6, learned from r²SCAN without spin), with D3(BJ) added. From 8 choices of reacting atoms it relaxed 206 poses with the bonds half made, tried to climb from 32 of them to saddles, and drove the bonds from 20 other starts, and found 36 paths, repeats included. The choices were of these sorts: at the grafted Al, with the molecule's hydrogen going straight to the OiPr; at the grafted Al, with the molecule's proton passed on by an OH bonded to two Al; at the grafted Al, with the molecule's proton passed on by an OH bonded to three Al. A second learned potential made 161 further searches for saddles and relaxed 200 poses of the adsorbed gas. 8 of the lowest paths were then tried in DFT. The record gives one that runs downhill from the gas if there is one, and otherwise the lowest, preferring those without side reactions. Each saddle has a negative curvature in DFT, and was followed down on both sides. A lower path, or another reaction altogether, may exist. Any barrier between the gas and the path's start wasn't searched for in DFT.", "zero_point_terms": "They are harmonic, from the vibrations of 13 atoms at and around the reacting bonds, with all the others held. Each is for r²SCAN+rVV10's own states, and needn't suit a method whose value is between others. None is given for a value whose free molecule isn't wholly among those atoms.", "warnings": "The optimiser's points go through the program's interface for dynamics, which can warn of a trajectory's energy whenever the search jumps to an unrelated structure. A real change of electronic state at a given structure shows against its single point, and is then listed as a doubt."}, "known_errors": ["This sort of step missed our check against measurements. Against 4 measured apparent activation energies, of silanes with silica's OH and of water with Al–CH₃, with zero-point terms added, r²SCAN+rVV10 was off by 0.27 eV on average (31% of their mean size), and too low in 2. On the same structures the error was 0.26 eV (30%) in HSE06-D3(BJ), 0.28 eV (33%) in rev-vdW-DF2, 0.48 eV (56%) in RPBE. Of 5 differences over 0.3 eV between those cases, r²SCAN+rVV10 had the right sign in 3, and was off by 0.45 eV (55%) on average. One reference was measured in supercritical CO₂, and one is our slope through two measured rates. No barrier of a metal precursor, or on a nitride, was checked. As a rough test of energies, one molecule's ligand exchanges in r²SCAN+rVV10 released this share of a whole cycle's measured heat, which includes the film's condensation: 72% for Al₂O₃.", "In 97 random steps of this kind, searched with one potential, a second search with twice the tries found a path more than 0.1 eV lower, or one with no barrier, in 16, where barriers averaged 0.9 eV. Three slower ones hadn't ended, and neither search can find a mechanism that wasn't among its routes.", "On our structures, mostly of non-metals, VASP's single points repeated 133 of r²SCAN+rVV10's barriers to 0.008 eV on average (1% of their mean size), and 159 reaction energies to 0.012 eV (1%). A finer k-mesh moved such values by under 0.01 eV on average (under 1%), and by 0.17 eV at most.", "Energies are electronic ones, extrapolated to no smearing, with no zero-point, thermal or entropy terms and no spin–orbit coupling. They hold for this slab and coverage, and the slab's size wasn't varied for this case."], "reacting_bonds": {"site_and_mechanism": "at the grafted Al, with the molecule's hydrogen going straight to the OiPr", "bonds_to_form": ["H178–O158", "Al154–O177"], "bonds_to_break": ["O177–H178"], "bonds_free_to_break_or_stay": ["Al154–O158"]}, "outcome": "One saddle was found on the path. The path's largest rise is from the path's start to the products apart.", "values": [{"quantity": "barrier", "definition": "The energy of the saddle less that of the path's start.", "eV": {"r²SCAN+rVV10": 0.38, "HSE06-D3(BJ)": 0.4, "rev-vdW-DF2": 0.37, "RPBE": 0.36, "ωB97M-V": 0.45}, "agreement": "The slab's 4 methods with dispersion span 0.08 eV, or 21% of r²SCAN+rVV10's value.", "zero_point_term_to_add_eV": {"r²SCAN+rVV10": -0.1}}, {"quantity": "saddle's energy from the gas", "definition": "The energy of the saddle less that of the reactants apart. It's negative where the saddle lies below the gas's level.", "eV": {"r²SCAN+rVV10": -0.37, "HSE06-D3(BJ)": -0.22, "rev-vdW-DF2": -0.28, "RPBE": 0.23, "ωB97M-V": -0.24}, "agreement": "The slab's 4 methods with dispersion agree on the sign, and span 0.15 eV, or 41% of r²SCAN+rVV10's value. RPBE, without dispersion, has the opposite sign to r²SCAN+rVV10.", "zero_point_term_to_add_eV": {"r²SCAN+rVV10": 0.02}}, {"quantity": "reverse barrier", "definition": "The energy of the saddle less that of the path's end.", "eV": {"r²SCAN+rVV10": 0.05, "HSE06-D3(BJ)": 0.07, "rev-vdW-DF2": 0.05, "RPBE": 0.12, "ωB97M-V": 0.13}, "agreement": "The slab's 4 methods with dispersion span 0.08 eV.", "zero_point_term_to_add_eV": {"r²SCAN+rVV10": -0.09}}, {"quantity": "largest rise", "definition": "Each method's own largest rise from one state to a later one, between the reactants and the products, among the states that it calculated. In r²SCAN+rVV10 it's from the path's start to the products apart.", "eV": {"r²SCAN+rVV10": 0.87, "HSE06-D3(BJ)": 0.79, "rev-vdW-DF2": 0.77, "RPBE": 0.36, "ωB97M-V": 0.86}, "agreement": "The slab's 4 methods with dispersion span 0.10 eV, or 11% of r²SCAN+rVV10's value."}, {"quantity": "adsorption energy", "definition": "The energy of the path's start less that of the reactants apart. It's negative where the gas binds, before it reacts. Only places near the reacting sites were searched.", "eV": {"r²SCAN+rVV10": -0.75, "HSE06-D3(BJ)": -0.62, "rev-vdW-DF2": -0.65, "RPBE": -0.13, "ωB97M-V": -0.69}, "agreement": "The slab's 4 methods with dispersion agree on the sign, and span 0.13 eV, or 17% of r²SCAN+rVV10's value. RPBE, without dispersion, has the same sign as r²SCAN+rVV10.", "zero_point_term_to_add_eV": {"r²SCAN+rVV10": 0.12}}, {"quantity": "reaction energy", "definition": "The energy of the products apart less that of the reactants apart. It's negative where the step releases energy. The surface after was relaxed from this path's end, and may not be in its lowest form.", "eV": {"r²SCAN+rVV10": 0.12, "HSE06-D3(BJ)": 0.17, "rev-vdW-DF2": 0.12, "RPBE": -0.34, "ωB97M-V": 0.17}, "agreement": "The slab's 4 methods with dispersion agree on the sign, and span 0.05 eV, or 42% of r²SCAN+rVV10's value. RPBE, without dispersion, has the opposite sign to r²SCAN+rVV10."}, {"quantity": "reaction energy to the lowest product found", "definition": "The same equation's energy, to the lowest product of a separate search over sites and conformers, which a learned potential proposed and DFT relaxed. No path to that product was calculated. This case's series take this value. Its route or site, before it relaxed: at the grafted Al, with the molecule's proton passed on by an OH bonded to three Al. In it O124 is bonded to H178, Al110, Al103 and Al154; Al154 is bonded to O128, O177, O158, O116 and O124; O177 is bonded to H179 and Al154; H178 is bonded to O124.", "eV": {"r²SCAN+rVV10": 0.04, "HSE06-D3(BJ)": 0.09, "rev-vdW-DF2": 0.04, "RPBE": -0.42, "ωB97M-V": 0.09}, "agreement": "The slab's 4 methods with dispersion agree on the sign, and span 0.05 eV. RPBE, without dispersion, has the opposite sign to r²SCAN+rVV10."}, {"quantity": "reaction energy before anything leaves", "definition": "The energy of the path's end less that of the reactants apart.", "eV": {"r²SCAN+rVV10": -0.42, "HSE06-D3(BJ)": -0.29, "rev-vdW-DF2": -0.33, "RPBE": 0.11, "ωB97M-V": -0.37}, "agreement": "The slab's 4 methods with dispersion agree on the sign, and span 0.13 eV, or 31% of r²SCAN+rVV10's value. RPBE, without dispersion, has the opposite sign to r²SCAN+rVV10.", "zero_point_term_to_add_eV": {"r²SCAN+rVV10": 0.11}}, {"quantity": "desorption energy of what leaves", "definition": "The energy of the products apart less that of the path's end. It includes the surface's relaxation afterwards, and no barrier to it was searched for.", "eV": {"r²SCAN+rVV10": 0.54, "HSE06-D3(BJ)": 0.46, "rev-vdW-DF2": 0.46, "RPBE": -0.45, "ωB97M-V": 0.54}, "agreement": "The slab's 4 methods with dispersion agree on the sign, and span 0.08 eV, or 15% of r²SCAN+rVV10's value. RPBE, without dispersion, has the opposite sign to r²SCAN+rVV10."}], "rate_constants": {"about": "log₁₀ of rates in s⁻¹ over one saddle at one site, by harmonic transition-state theory. Each takes its method's energies, and r²SCAN+rVV10's quantum vibrations of the atoms that the zero-point terms cover, with those under 50 cm⁻¹ raised to that. The spread is that of the methods with dispersion. It isn't the whole error, since tunnelling, other paths, anharmonic motion and the other atoms' entropy are left out. None is given where a barrier is too low for the theory, or from a molecule that the method binds by under 3kT. They haven't been checked against measurements, and aren't rates of growth or etching.", "tables": [{"of": "From the gas over the saddle. It's for a free site and an ideal gas at 1 Torr, and holds while adsorbed molecules mostly desorb again. None is given where they would mostly fill the site. The products lie above this saddle, so the whole step can be far slower.", "rates": [{"celsius": 100, "log10_per_second": {"r²SCAN+rVV10": null, "HSE06-D3(BJ)": 4.7, "rev-vdW-DF2": null, "RPBE": -1.4, "ωB97M-V": 5.0}}, {"celsius": 200, "log10_per_second": {"r²SCAN+rVV10": null, "HSE06-D3(BJ)": 4.1, "rev-vdW-DF2": 4.7, "RPBE": -0.8, "ωB97M-V": 4.3}}, {"celsius": 300, "log10_per_second": {"r²SCAN+rVV10": 4.9, "HSE06-D3(BJ)": 3.6, "rev-vdW-DF2": 4.2, "RPBE": -0.3, "ωB97M-V": 3.8}, "spread_in_decades": 1.3}, {"celsius": 400, "log10_per_second": {"r²SCAN+rVV10": 4.5, "HSE06-D3(BJ)": 3.4, "rev-vdW-DF2": 3.8, "RPBE": 0.0, "ωB97M-V": 3.5}, "spread_in_decades": 1.1}]}, {"of": "From the path's start over the saddle. The molecule can desorb instead, so this doesn't rank gases by how readily they react. The products lie above this saddle, so the whole step can be far slower.", "rates": [{"celsius": 100, "log10_per_second": {"r²SCAN+rVV10": 8.7, "HSE06-D3(BJ)": 8.5, "rev-vdW-DF2": 8.9, "RPBE": null, "ωB97M-V": 7.8}, "spread_in_decades": 1.1}, {"celsius": 200, "log10_per_second": {"r²SCAN+rVV10": 9.6, "HSE06-D3(BJ)": 9.4, "rev-vdW-DF2": 9.7, "RPBE": null, "ωB97M-V": 8.8}, "spread_in_decades": 0.9}, {"celsius": 300, "log10_per_second": {"r²SCAN+rVV10": 10.1, "HSE06-D3(BJ)": 10.0, "rev-vdW-DF2": 10.3, "RPBE": null, "ωB97M-V": 9.5}, "spread_in_decades": 0.8}, {"celsius": 400, "log10_per_second": {"r²SCAN+rVV10": 10.5, "HSE06-D3(BJ)": 10.4, "rev-vdW-DF2": 10.6, "RPBE": null, "ωB97M-V": 10.0}, "spread_in_decades": 0.6}]}]}, "states": {"about": "All of these are r²SCAN+rVV10's, unless a key names another method. An atom's number is its place in the cell, and a bonded neighbour is any atom within about 1.3 times the sum of the covalent radii, which at a saddle can be a mere contact. Energies count from the surface before the step, with any arriving gas far away. An imaginary wavenumber is from DFT's curvature along a direction that the optimiser's model gave, so its size is a lower limit. Stiff vibrations are the harmonic ones above 1300 cm⁻¹, of the atoms around the reacting bonds alone. A slab's gap and edges are those of the whole thin slab at its k-points, surface states and underside included, so they aren't the material's own. Where a molecule has no bound empty level, its LUMO is a state of its box. The dipole is the whole cell's, and is positive where its positive end is on top.", "in_order": [{"state": "the surface before the step", "is": "a minimum", "lengths_Å": {"Al154–O158": 1.8}, "stiff_vibrations_per_cm": [1348, 2974, 3587, 3732], "bonded_neighbours_Å": {"Al154": "O128 1.73, O169 1.80, O158 1.80, O116 2.00, O124 2.01", "O158": "C156 1.41, Al154 1.80"}, "bader_charges_e": {"Al154": 2.59, "O158": -1.39}, "gap_eV": {"r²SCAN+rVV10": 4.81, "HSE06-D3(BJ)": 5.52}, "band_edges_from_the_vacuum_eV": {"r²SCAN+rVV10": {"highest_filled": -5.56, "lowest_empty": -0.75}, "HSE06-D3(BJ)": {"highest_filled": -6.34, "lowest_empty": -0.82}}, "dipole_e_Å": 0.51}, {"state": "the arriving gas", "is": "a molecule of H₂O", "lengths_Å": {"O177–H178": 0.96}, "stiff_vibrations_per_cm": [1642, 3811, 3913], "bonded_neighbours_Å": {"O177": "H178 0.96, H179 0.96", "H178": "O177 0.96"}, "bader_charges_e": {"O177": -1.13, "H178": 0.57}, "homo_lumo_gap_eV": {"r²SCAN+rVV10": 7.22, "HSE06-D3(BJ)": 7.97}}, {"state": "the path's start", "is": "a minimum", "energy_eV": -0.75, "lengths_Å": {"H178–O158": 2.26, "Al154–O177": 2.15, "O177–H178": 0.96, "Al154–O158": 1.84}, "stiff_vibrations_per_cm": [1305, 1359, 1634, 2953, 3052, 3621, 3735, 3776], "bonded_neighbours_Å": {"Al154": "O128 1.77, O169 1.81, O158 1.84, O124 2.05, O116 2.07, O177 2.15", "O158": "C156 1.41, Al154 1.84", "O177": "H178 0.96, H179 1.00, Al154 2.15", "H178": "O177 0.96"}, "bader_charges_e": {"Al154": 2.6, "O158": -1.37, "O177": -1.28, "H178": 0.6, "sum over the atoms from the gas": -0.05}, "gap_eV": {"r²SCAN+rVV10": 4.61, "HSE06-D3(BJ)": 5.36}, "dipole_e_Å": 0.5}, {"state": "the saddle", "is": "a saddle", "energy_eV": -0.37, "lengths_Å": {"H178–O158": 1.16, "Al154–O177": 1.93, "O177–H178": 1.27, "Al154–O158": 2.05}, "angles_deg": {"O177–H178–O158": 143, "Al154–O158–H178": 71, "H178–O177–Al154": 74, "O158–Al154–O177": 71}, "imaginary_wavenumber_per_cm": 604, "stiff_vibrations_per_cm": [1308, 1364, 1500, 1768, 3000, 3676, 3697, 3729], "bonded_neighbours_Å": {"Al154": "O128 1.77, O169 1.81, O177 1.93, O124 1.96, O158 2.05, O116 2.11, H178 2.01", "O158": "H178 1.16, C156 1.43, Al154 2.05", "O177": "H179 0.97, Al154 1.93", "H178": "O158 1.16, Al154 2.01"}, "bader_charges_e": {"Al154": 2.6, "O158": -1.29, "O177": -1.35, "H178": 0.62}, "gap_eV": {"r²SCAN+rVV10": 4.75, "HSE06-D3(BJ)": 5.49}, "dipole_e_Å": 0.49}, {"state": "the path's end", "is": "a minimum", "energy_eV": -0.42, "lengths_Å": {"H178–O158": 1.01, "Al154–O177": 1.85, "O177–H178": 1.6, "Al154–O158": 2.23}, "stiff_vibrations_per_cm": [1308, 1333, 1468, 2926, 3035, 3709, 3728, 3758], "bonded_neighbours_Å": {"Al154": "O128 1.78, O169 1.82, O177 1.85, O124 1.95, O116 2.13, O158 2.23", "O158": "H178 1.01, C156 1.45, Al154 2.23", "O177": "H179 0.96, Al154 1.85", "H178": "O158 1.01"}, "bader_charges_e": {"Al154": 2.6, "O158": -1.25, "O177": -1.4, "H178": 0.63}, "gap_eV": {"r²SCAN+rVV10": 4.73, "HSE06-D3(BJ)": 5.47}, "dipole_e_Å": 0.55}, {"state": "the surface after the step", "is": "a minimum", "lengths_Å": {"Al154–O177": 1.79}, "stiff_vibrations_per_cm": [3621, 3729, 3891], "bonded_neighbours_Å": {"Al154": "O128 1.73, O177 1.79, O169 1.80, O124 1.99, O116 2.01", "O177": "H179 0.96, Al154 1.79"}, "bader_charges_e": {"Al154": 2.59, "O177": -1.41}, "gap_eV": {"r²SCAN+rVV10": 4.89, "HSE06-D3(BJ)": 5.64}, "band_edges_from_the_vacuum_eV": {"r²SCAN+rVV10": {"highest_filled": -5.61, "lowest_empty": -0.72}, "HSE06-D3(BJ)": {"highest_filled": -6.42, "lowest_empty": -0.78}}, "dipole_e_Å": 0.54}, {"state": "the leaving gas", "is": "a molecule of C₃H₈O", "lengths_Å": {"H178–O158": 0.96}, "stiff_vibrations_per_cm": [1338, 1393, 2948, 3809], "bonded_neighbours_Å": {"O158": "H178 0.96, C156 1.43", "H178": "O158 0.96"}, "bader_charges_e": {"O158": -1.11, "H178": 0.55}, "homo_lumo_gap_eV": {"r²SCAN+rVV10": 6.3, "HSE06-D3(BJ)": 6.88}}]}, "structures": {"about": "Positions in Å of the reacting groups and the atoms that hold them, with the vacuum along +z. The slab is periodic in its plane, so two bonded atoms may be printed a cell apart. The minima and saddles are r²SCAN+rVV10's.", "the path's start": "O116 6.00 5.17 12.67; O124 4.19 7.32 12.67; O128 3.23 4.69 12.58; Al154 4.27 5.56 13.73; C155 5.71 3.04 16.71; C156 4.55 3.71 15.97; C157 3.43 2.71 15.70; O158 5.04 4.26 14.77; H159 6.49 3.77 16.93; H160 6.14 2.26 16.08; H161 5.37 2.59 17.65; H162 4.14 4.50 16.61; H163 2.99 2.34 16.63; H164 2.65 3.19 15.11; H165 3.83 1.85 15.15; O169 2.91 6.13 14.77; O177 5.61 6.86 14.78; H178 6.09 6.20 15.30; H179 6.22 7.22 14.07", "the saddle": "O116 5.99 5.14 12.66; O124 4.17 7.33 12.69; O128 3.25 4.69 12.58; Al154 4.22 5.64 13.70; C155 5.62 2.95 16.87; C156 4.51 3.63 16.09; C157 3.42 2.67 15.68; O158 5.08 4.24 14.92; H159 6.39 3.67 17.15; H160 6.08 2.18 16.26; H161 5.23 2.49 17.78; H162 4.06 4.42 16.70; H163 2.92 2.25 16.55; H164 2.68 3.18 15.06; H165 3.86 1.83 15.11; O169 2.80 6.02 14.76; O177 5.47 6.52 14.90; H178 5.55 5.27 15.16; H179 6.20 6.91 14.40", "the path's end": "O116 5.99 5.13 12.66; O124 4.16 7.33 12.69; O128 3.26 4.69 12.58; Al154 4.22 5.67 13.71; C155 5.32 2.85 17.09; C156 4.30 3.50 16.18; C157 3.24 2.54 15.69; O158 4.99 4.03 15.02; H159 6.08 3.57 17.41; H160 5.82 2.02 16.57; H161 4.83 2.45 17.98; H162 3.82 4.34 16.69; H163 2.67 2.16 16.53; H164 2.57 3.06 15.01; H165 3.71 1.69 15.19; O169 2.78 5.98 14.77; O177 5.43 6.42 14.89; H178 5.49 4.87 15.29; H179 6.13 6.89 14.44"}, "run_times": ["search for the lowest product with the learned potential PET-MAD and D3(BJ), 2 runs (179 to 188 atoms): 498 to 1,068 s each on 16 vCPUs (AMD EPYC, Intel Xeon).", "first guesses at the step's saddles with the learned potential PET-MAD and D3(BJ), 2 runs (179 to 188 atoms): 617 to 758 s each on 16 vCPUs (AMD EPYC, Intel Xeon).", "relaxations with a learned potential, and not DFT, 3 runs (167 to 179 atoms): 35 to 62 s each on one shared H100.", "checks of the proposed structures with the learned potential PET-MAD and D3(BJ), 3 runs (179 to 188 atoms): 63 to 569 s each on 8 vCPUs (AMD EPYC, Intel Xeon).", "r²SCAN+rVV10 relaxation in our DFT code, with the learned potential PET-MAD choosing the steps, 15 runs (154 to 179 atoms): 34 to 183 s each on 16 vCPUs (AMD EPYC, Intel Xeon).", "r²SCAN+rVV10 single point in our DFT code, with a search for lower electronic states, 18 runs (154 to 179 atoms): 48 to 222 s each on 16 vCPUs (AMD EPYC, Intel Xeon).", "r²SCAN+rVV10 relaxation of a molecule in our DFT code, with the learned potential PET-MAD choosing the steps (34 atoms): 56 s on 16 vCPUs (AMD EPYC).", "r²SCAN+rVV10 single point of a molecule in our DFT code, with a search for lower electronic states (34 atoms): 75 s on 16 vCPUs (AMD EPYC).", "search for the step's paths with the learned potential PET-MAD and D3(BJ) (179 atoms): 7,626 s on 16 vCPUs (AMD EPYC).", "searches for saddles and their ends with a learned potential, and not DFT, 3 runs (179 atoms): 33 to 319 s each on one shared H100.", "turning groups about their bonds, with no energies: 3 s on 4 vCPUs (AMD EPYC).", "r²SCAN+rVV10 relaxation of a molecule in our DFT code, with the learned potential PET-MAD choosing the steps, 3 runs (3 to 12 atoms): 12 to 29 s each on 8 vCPUs (AMD EPYC).", "r²SCAN+rVV10 single point of a molecule in our DFT code, with a search for lower electronic states, 3 runs (3 to 12 atoms): 15 to 40 s each on 8 vCPUs (AMD EPYC).", "r²SCAN+rVV10 search for saddles and their ends in our DFT code, with the learned potential PET-MAD choosing the steps (179 atoms): 1,748 s on 16 vCPUs (Intel Xeon).", "rev-vdW-DF2 single point in our DFT code, with a search for lower electronic states, 2 runs (167 to 176 atoms): 51 to 53 s each on 16 vCPUs (AMD EPYC).", "RPBE single point in our DFT code, with a search for lower electronic states, 2 runs (167 to 176 atoms): 64 to 65 s each on 16 vCPUs (Intel Xeon).", "HSE06-D3(BJ) single point in our DFT code, with a search for lower electronic states (167 atoms): 233 s on 16 vCPUs (AMD EPYC).", "ωB97M-V single point in our DFT code, with a search for lower electronic states, 2 runs (167 to 176 atoms): 24 to 41 s each on one H100.", "rev-vdW-DF2 single point of a molecule in our DFT code, with a search for lower electronic states, 2 runs (3 to 12 atoms): 11 to 21 s each on 8 vCPUs (AMD EPYC, AMD EPYC 9755).", "RPBE single point of a molecule in our DFT code, with a search for lower electronic states, 2 runs (3 to 12 atoms): 6 to 10 s each on 8 vCPUs (AMD EPYC).", "HSE06-D3(BJ) single point of a molecule in our DFT code, with a search for lower electronic states, 2 runs (3 to 12 atoms): 12 to 79 s each on 8 vCPUs (AMD EPYC, Intel Xeon).", "ωB97M-V single point of a molecule in our DFT code, with a search for lower electronic states, 2 runs (3 to 12 atoms): 34 to 181 s each on 8 vCPUs (AMD EPYC, Intel Xeon).", "HSE06-D3(BJ) single point in our DFT code, with a search for lower electronic states (176 atoms): 22 s on one H100.", "rev-vdW-DF2 single points on 4 structures in our DFT code, with a search for lower electronic states (179 atoms): 184 s on 16 vCPUs (AMD EPYC).", "RPBE single points on 4 structures in our DFT code, with a search for lower electronic states (179 atoms): 175 s on 16 vCPUs (AMD EPYC 9755).", "HSE06-D3(BJ) single points on 4 structures in our DFT code, with a search for lower electronic states (179 atoms): 112 s on one H100.", "ωB97M-V single points on 4 structures in our DFT code, with a search for lower electronic states (179 atoms): 2,384 s on 16 vCPUs (AMD EPYC).", "r²SCAN+rVV10 force constants by finite differences in our DFT code, 5 runs (167 to 179 atoms): 487 to 871 s each on 16 vCPUs (AMD EPYC, Intel Xeon).", "r²SCAN+rVV10 force constants by finite differences in our DFT code, 2 runs (3 to 12 atoms): 35 to 254 s each on 8 vCPUs (AMD EPYC, Intel Xeon)."]}